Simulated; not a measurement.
{"formula": "LiTiF5", "space_group": "C2/c", "property": "point defect", "of": {"defect": "Pm on Li's site"}, "method": {"name": "r²SCAN supercell at one k-point, searched from several starting structures in PBEsol, corrected for its size, and set against HSE06's band edges, with the 4f electrons of Pm held in the core, as many as Pm³⁺ has", "program": "VASP 6.6.1, with our DFT code for the band edges and the permittivity, and pydefect 0.10.1 for the correction", "known_error": "This sort of defect wasn't checked systematically, but donors' levels deeper than 0.1 eV were 0.4 eV from measured ones on average, and anion vacancies' 0.6 eV; any level at which the 4f shell of Pm gains or loses an electron is missing, and so is any charge that needs one; formation energies were 0.5 eV off for Schottky and Frenkel pairs, nearly all in halides, and a like calculation of neutral oxygen vacancies was 0.8 eV off."}, "notes": ["Charges from +2 to 0 were calculated, in a supercell of 70 atoms whose images lie 10.1 Å apart. There, at one mean-value k-point, away from Γ, VASP relaxed ten defect structures with PBEsol, and then, with r²SCAN, the best at each charge that the defect held. A relaxation stops, often at its first step in the second functional, once it is predicted to gain under 4 meV more in the first or 8 meV in the second, and that gain is counted. One that runs out of steps may have up to 50 meV left. The size correction (after Kumagai and Oba) uses a static permittivity of 5 to 26 by axis.", "The 4f electrons of Pm are held in the core, so any band edge, level or trapping that they would bring is left out.", "The remaining notes are on the crystal's structure and ground state.", "The gap of a halide in r²SCAN is typically 25 to 35% too narrow, by our tests."], "caution": "Some of these results are doubtful; see the notes after them.", "values": {"host_band_gap_eV": 6.38, "stable_charges": [2, 1, 0], "further_charges_may_be_stable": true, "transition_levels": [{"charges": "+2/+1", "above_valence_band_eV": 5.11, "below_conduction_band_eV": 1.27}, {"charges": "+1/0", "above_valence_band_eV": null, "below_conduction_band_eV": null}], "formation_energy_with_fermi_level_at_valence_band_top_eV": {"+2": -8.99, "+1": -3.88, "0": null}, "formation_energy_with_fermi_level_in_mid_gap_eV": -2.61, "growth_for_these_energies": {"favours_the_defect": "most", "chemical_potentials_from_elements_at_0_K_eV": {"Pm": -8.29, "Li": -3.52}, "in_equilibrium_with": ["the phases into which the crystal would decompose, in its place", "solid TiF₄ from the Materials Project", "solid Li₂TiF₆ from the Materials Project", "solid PmF₃ (structure by analogy)", "solid Li₂Ti₄F₁₇ from our own calculations"]}, "unpaired_electrons_outside_4f_shells": {"+2": 0, "+1": 1}, "capture_of_a_carrier": {"charge_before": 1, "captures": "hole", "zero_phonon_line_eV": 5.1, "relaxation_energy_eV": 0.78, "mean_phonon_energy_meV": 71, "huang_rhys_factor": 11.0, "classical_barrier_to_nonradiative_capture_eV": 5.96, "emission_peak_if_radiative_eV": 4.32, "emission_width_at_300_K_eV": 0.59}}, "structure": {"cell": {"a": 8.129, "b": 6.733, "c": 7.559, "beta": 118.66}, "sites": [["Li", "4e", 0, 0.4414, 0.25], ["Ti", "4a", 0, 0, 0], ["F", "4e", 0, 0.9296, 0.25], ["F", "8f", 0.0299, 0.2632, 0.4564], ["F", "8f", 0.2445, 0.4653, 0.861]], "relaxed_in": "r²SCAN", "starting_structure": "a calculated one from the Alexandria database"}, "ground_state": {"method": "r²SCAN", "program": "our DFT code", "energy_above_hull_meV_per_atom": 12, "magnetic_order": "none"}, "notes_on_the_results": {"notes": ["Aligned by the mean electrostatic potential, HSE06's valence-band top lies 1.05 eV below r²SCAN's, and its conduction-band bottom 0.63 eV above r²SCAN's, whose gap is 4.69 eV with the supercell's settings. Unless it is said below, a deep level stays put while those edges move, so its depth changes by that edge's shift.", "The level (+1/0) isn't given: a further electron may well be held like the one before it, but this method can't show how deeply. It isn't known whether the defect can turn negative.", "At a charge of +2, it has 7 F at 2.22 to 2.54 Å, where Li had 4 F at 1.86 to 1.89 Å, and lies 0.6 Å off the site. At a charge of +1, with one unpaired electron and 71% of the atoms' spin on three Ti, it has 7 F at 2.20 to 2.55 Å, where Li had 4 F at 1.86 to 1.89 Å, and lies 0.6 Å off the site.", "These energies put the crystal 12 meV per atom above its competing phases of other formulas, which is within the functional's error, so it is taken as level with them, which narrows the chemical potentials' range or fixes them.", "At a charge of +1 the defect can capture a hole from the valence-band top, which frees 5.10 eV. The atoms then move, by 1.2 amu^½ Å in mass-weighted distance, and give 0.78 eV to phonons, so the emission peaks at 4.32 eV. Of that relaxation, 0.61 eV is the correction for the cell's size, mostly for the ions' polarisation beyond it. The motion and its forces are only those within the cell. By the forces that set off that motion, the phonons' mean energy is 71 meV, and so the Huang–Rhys factor is 11. That makes the band 0.56 eV wide at half its height in the cold, and 0.59 eV at 300 K. The two states' parabolas cross 6.0 eV up, which is the classical barrier to capture without light. Any error in HSE06's gap passes into these energies. Stiff modes rule the phonons' mean energy, so the Huang–Rhys factor is a lower bound. This isn't the light of a transition within Pm's own d or f shells, which wasn't calculated. The hole is taken from its band's edge, though by this method it first traps itself in this crystal, by 2.10 eV, which would lower the zero-phonon line by as much. In our tests in GaN, this method's emission peaks were 0.15 to 0.9 eV too low.", "These further numbers aren't settled. A state at a charge of 0 isn't counted, since some of the charge is in a band. If it is counted, then by r²SCAN's own states, at +2, +1 and 0, (+1/0) lies 0.71 eV inside the conduction band. A carrier in a wide orbital is counted from its band edge there, and moves with it from r²SCAN to HSE06. The energy of so spread an electron depends on the cell. At its one k-point, the perfect crystal's lowest empty level lies 0.00 eV above the conduction-band bottom.", "These numbers aren't settled, and are only for information. With the Fermi level at the valence-band top, the formation energy came out at 2.24 eV or less at a charge of 0. A bound isn't a run's energy, but that of the next charge with a weakly bound carrier added.", "F₂ is taken as no richer than at 1000 K and 1 bar, and all else is at 0 K. With the Fermi level less than 4.49 eV above the valence-band top its energy is below zero, so it would form until it had pushed the Fermi level back. The supercell's shape and volume were held, and the strain around this Pm reaches its images, so the formation energies may be too high or too low.", "Only the nearest neighbours are listed, so longer bonds may be left out. HSE06 often makes so wide a gap too narrow, by a few tenths of an eV or, in the widest, by over 2 eV, so levels may lie further from one edge or both than is given, and one just inside the true gap may be missed. The edges' error also passes into the formation energies of charged states, and of those with a shallow or localised carrier."]}, "run_times": {"this_property": ["Our DFT code, r²SCAN single point (14 atoms, 63 k-points): 12 s on 4 vCPUs (Intel Xeon).", "Our DFT code, HSE06 single point with band energies (14 atoms, 32 k-points, bands at 1 k-point): 27 s on 16 vCPUs (Intel Xeon).", "Our DFT code, r²SCAN single point with band energies (14 atoms, 128 k-points, bands at 4 k-points): 10 s on 4 vCPUs (Intel Xeon).", "Our DFT code, r²SCAN DFPT Γ-point phonons, permittivity and Born charges with their ground state (14 atoms, 63 k-points, further k-points of its own for the field's response): 40 s on 16 vCPUs (Intel Xeon).", "pydefect, finite-size charge corrections, 9 runs: 2 to 3 s each on 4 vCPUs, summing to 19 s.", "Its runs, timed or not, include those on the perfect crystal, and any on an element, but not those behind its hull of competing phases."]}}